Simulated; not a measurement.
{"material": "amorphous SiO₂/largely crystalline HfO₂ with an oxide layer of 50% Sr and 50% Y", "family": "dipole layers between amorphous silica and largely crystalline hafnia", "design": {"dopant": "Sr", "codopant": "Y", "share": 50}, "added_cations_1e14_per_cm2": {"Sr": 3.63, "Y": 3.63}, "method": "Learned potentials made this structure. NEP89 quenched the two films, and PET-MAD relaxed them, and then, with every mass set to 25 u, melted the middle of the stack at 5000 K, held it at 3200 K for 4.5 ps, cooled it to 1400 K in 9 ps and then to 100 K, and relaxed it. r²SCAN in our DFT code at 500 eV (PAW, Γ point, dipole correction) then relaxed it for up to 12 steps, towards 0.12 eV/Å. Atoms tagged 0 stayed where the potentials put them, and those tagged 2 moved as one body. The undoped stacks' and crystalline oxides' values were calculated beforehand in our DFT code, with the same PAW files. A threshold shift is the vacuum step of a blank, which is the same stack with a layer of HfO₂, less this stack's.", "check_against_measurements": {"summary": "This method missed its check against measured shifts twice. At first, against the stack with no layer, only three of La, Al, Y, Mg and Sc had the right sign, where four were asked. The blank was brought in after that, and Ti, Ta, Sr and three lanthanides were tried, the last with Y standing in for them in the melt. Differences between layers were then 0.32 V off (root mean square), where 0.25 was allowed and predicting no change gives 0.44. Against the blank, ten of the 11 shifts were too negative, and two of the three measured as positive weren't reproduced. The most negative shift was about twice the largest reported for it, and for the four new elements with negative measured shifts, differences were no better than predicting none. So the check supports a large change's direction, and not its size. Most measured doses are unknown, and two values are inferred from abstracts. The other elements, and the gap, thickness and energy, are unchecked.", "properties": {"threshold shift": {"bar": "missed, with differences between layers 0.32 V off, where 0.25 was allowed and predicting no change gives 0.44, and two of three measured positive shifts not reproduced", "least_change_taken_as_resolved": "0.75 V"}}}, "limits": "There is no silicon channel, gate metal or fixed charge, and the layer was put at the interface by hand. The potentials have no explicit long-range electrostatics. PET-MAD's energies favour large dipoles more than r²SCAN's do, so it probably exaggerates differences between layers. The slab's free faces can set its gap. The melt's height is fixed by an assumed volume for each oxide, which the added thickness mostly repeats.", "zero_of_the_shifts": "The blank only adds HfO₂ to HfO₂, which should shift nothing, yet its vacuum step lies 0.26 ± 0.05 V from that of the stack with no layer, for an unknown cause. So the zero of these shifts is unsure by about that much, and those from the blank were mostly more negative than the measured ones.", "cells": 128, "threshold_shift_V": {"mean": -0.611, "standard_error": 0.078}, "added_thickness_angstrom": {"mean": 2.542, "standard_error": 0.023}, "slab_gap_r2SCAN_plus_HSE06_opening_eV": {"mean": 4.826, "standard_error": 0.043}, "energy_per_cation_from_crystalline_oxide_eV": {"mean": -0.616, "standard_error": 0.029}, "single_cells_shifts_V": [0.19, -1.64, 1.71, 0.08, -0.68, 0.69, 0.17, -0.58, -0.93, -0.97, -0.08, -0.16, -0.68, -1.29, -0.08, -0.74, -1.53, -0.76, 0.57, -0.78, -0.96, -0.74, -0.58, -1.79, -1.21, -0.17, -1.15, -2.23, -1.29, -0.3, -0.68, -0.36, -1.19, -0.24, 0.55, -1.4, -0.49, 0.01, -0.88, -0.9, 0.77, 0.2, -0.76, 0.05, -1.18, 0.17, -0.51, 0.72, 1.17, -0.01, -0.57, -1.29, -1.61, 0.49, -0.58, -0.78, -0.68, 0.26, -2.3, -1.85, 0.49, 0.16, -0.92, -1.53, 0.53, -0.98, -1.47, -0.39, -0.14, -2.55, -0.05, 1.69, 0.43, -2.21, -0.44, -2.3, -0.12, -0.76, -2.49, -0.37, -2.71, 0.01, -1.22, -1.47, -1.28, -0.66, -1.05, 1.46, -1.67, -0.96, 0.36, -1.36, -0.35, 0.38, -0.17, 0.52, -0.93, -1.85, 0.74, -1.1, -1.2, 0.13, -0.27, -1.75, -0.1, -1.56, -0.88, -0.71, -0.8, -1.88, -0.51, -0.73, -0.18, -0.86, 0.66, -1.68, -1.98, -0.68, -0.73, -1.96, 0.33, -0.0, 0.51, -0.4, -0.72, 0.17, -1.22, -0.66], "report": "Means over 128 cells, each ± its standard error. Learned potentials melted, quenched and relaxed them, and r²SCAN relaxed their middles further.\nThreshold shift from the blank: −0.61 ± 0.08 V. Single cells scatter by 0.89 V, with quartiles of −1.20, −0.68 and −0.00 V.\nThat is a dipole of −0.22 ± 0.03 D for each added cation, counted positive where the hafnia's side is positive.\nFrom the stack with no layer, the shift would be −0.35 ± 0.08 V. The check against measurements didn't settle which zero is better.\nFormal ionic charges on the same atoms, with no electronic screening, would give −0.13 ± 0.32 V from the blank.\nIn 4 of the cells, HSE06 at fixed atoms moves the shift by +0.03 ± 0.03 V. That isn't included.\nMeasured with Sr alone, in other stacks: the most negative of five caps of unknown dose (Kirsch et al., Applied Physics Letters, 2008), whose shifts were 0.25 to 0.6 V in size (Sivasubramani et al., VLSI Symposium 2007).\nMeasured with Y alone, in other stacks: −0.14 V for 0.1 nm of its oxide, and −0.22 V for 0.7 nm (Zheng et al., IEEE Transactions on Electron Devices, 2022).\nSr: effective coordination number 5.2, with Sr–O bonds of 2.53 Å. Of its oxygens, 57% also bind Si and 49% Hf. Its depths have a standard deviation of 2.2 Å.\nY: effective coordination number 5.2, with Y–O bonds of 2.25 Å. Of its oxygens, 47% also bind Si and 57% Hf. Its depths have a standard deviation of 1.9 Å.\nAgainst the stack with no layer, Si–O–Si bridges change by −2.3 ± 0.2 a cell, and oxygens on just one Si by +4.8 ± 0.4. Against the blank, whose HfO₂ itself opens about two bridges, they change by −0.3 ± 0.2 and +0.7 ± 0.4.\nThickness added to the stack with no layer: +2.54 ± 0.02 Å. The melt was held 2.64 Å taller, by an assumed 36.4 Å³ for each added cation with its oxygen, so this thickness mostly repeats an input.\nGap of the whole slab: 4.83 ± 0.04 eV, against 5.09 in the blank. It is r²SCAN's mean of 3.81 eV, plus the 1.01 eV that HSE06 adds in 4 of the cells.\nIn r²SCAN the highest filled state lies 94% on O, with 25% in the two unmelted outer layers. In r²SCAN the lowest empty state lies 49% on O, 40% on Hf, 5% on Si, with 61% in the two unmelted outer layers. A state's shares are as our DFT code divides it among the atoms, and another division would give other shares.\nEnergy to take in a cation from SrO (space group 225, relaxed in r²SCAN in VASP) and Y₂O₃ (space group 206, relaxed in r²SCAN in VASP): −0.62 ± 0.03 eV. It includes what the fast quench leaves in the glass.\nr²SCAN's root mean square force on the melted atoms was 0.19 eV/Å before it relaxed them. The largest force left in a cell has a median of 0.10 eV/Å, and is at most 1.37.", "run_times": ["melt and quench of 2 cells with the learned potential PET-MAD, 64 runs (162 atoms): 1,998 to 7,492 s each on 4 vCPUs (AMD EPYC, Intel Xeon).", "r²SCAN relaxation in our DFT code, 128 runs (162 atoms): 122 to 1,138 s each on 16 vCPUs (AMD EPYC, Intel Xeon).", "HSE06 single point in our DFT code, 4 runs (162 atoms): 464 to 1,174 s each on 16 vCPUs (AMD EPYC, Intel Xeon)."]}